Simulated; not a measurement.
{"formula": "CuCrZrSe4", "space_group": "Imma", "property": "orbital make-up of the electronic states", "method": {"name": "r²SCAN, with Löwdin's projections of the states", "program": "our DFT code", "known_error": "In our tests on 61 crystals, our DFT code and VASP agreed within 0.05 eV on a centre and 1 point on a share nine times in ten, but another choice of orbitals often changes a share by 10 to 60% of itself, and typically moves a centre by 0.1 eV, or by 0.3 for an early metal's d and 0.7 for a metal's p."}, "notes": ["Our DFT code projects the states on free atoms' orbitals, made orthogonal by Löwdin's method, and our own script averages over energy, so counts and shares are approximate.", "A shell's centre is the mean energy of the middle 80% of its filled states, over all its element's atoms, and its marks are the means around their 10% and 90% points. Its count includes its share of the bonds, so a formally empty shell has one too.", "The shares of the highest filled and the lowest empty state are means over any states that are degenerate with them. Those within 0.3 eV can differ, since a flatter band nearby can outweigh that state.", "The rest of the states lies in shells that aren't named, such as most elements' outer s, or in no orbital, as between the atoms. Most metals' empty p shells aren't projected on, so their neighbours' counts and shares take in part of that weight.", "These states are calculated without spin–orbit coupling, which would split Se 4p.", "The remaining notes are on the crystal's structure and ground state.", "r²SCAN can choose the wrong magnetic order, or give one to a crystal that really has none."], "caution": "The crystal's structure or ground state is in some doubt; see the notes after the results.", "values": {"filled_shells": {"Cu 3d": {"electrons_per_atom": 9.7, "centre_eV": -2.04, "lower_mark_eV": -3.7, "upper_mark_eV": -1.0}, "Cr 3d": {"electrons_per_atom": 4.7, "centre_eV": -2.58, "lower_mark_eV": -4.8, "upper_mark_eV": -1.3}, "Zr 4d": {"electrons_per_atom": 2.6, "centre_eV": null, "lower_mark_eV": null, "upper_mark_eV": -1.3}, "Se 4p": {"electrons_per_atom": 4.7, "centre_eV": -3.37, "lower_mark_eV": -5.2, "upper_mark_eV": -1.2}}, "shares_within_0.3_eV_of_the_valence_band_top_percent": {"Se 4p": 64, "Cu 3d": 25, "Zr 4d": 5, "Cr 3d": 3, "the rest": 3}, "shares_within_0.3_eV_of_the_conduction_band_bottom_percent": {"Zr 4d": 62, "Se 4p": 17, "Cr 3d": 5, "Cu 3d": 5, "the rest": 11}, "shares_of_the_highest_filled_state_percent": {"Se 4p": 74, "Cu 3d": 24, "the rest": 2}, "shares_of_the_lowest_empty_state_percent": {"Zr 4d": 72, "Cr 3d": 7, "Se 4p": 6, "Cu 3d": 2, "the rest": 13}}, "structure": {"cell": {"a": 7.565, "b": 7.607, "c": 10.658}, "sites": [["Cu", "4e", 0, 0.25, 0.6206], ["Cr", "4a", 0, 0, 0], ["Zr", "4c", 0.25, 0.25, 0.25], ["Se", "8h", 0, -0.0004, 0.7577], ["Se", "8i", 0.2306, 0.25, 0.9985]], "relaxed_in": "r²SCAN", "starting_structure": "a calculated one from the Materials Project"}, "ground_state": {"method": "r²SCAN", "program": "our DFT code", "energy_above_hull_meV_per_atom": 9, "magnetic_order": "antiferromagnetic"}, "notes_on_the_results": {"notes": ["Part of Zr 4d lies far down, among the s bands, which pull its lower mark down to −9.8 eV, and can pull its centre too, which comes out at −3.63 eV, so neither is given as a value.", "Energies are from the valence-band top, and states are counted down to −12 eV, or −17 for Cr 3d, Zr 4d and Se 4p. A shell may have gaps between its marks, so its centre is a mean and needn't be a level. Weight in a distant band can pull a mark far out, and the centre too.", "The remaining notes are on the crystal's structure and ground state.", "Calculated moments can open a gap as narrow as this crystal's in one that is really a metal, as r²SCAN's do in TaSe₂, though a real gap may also be wider."]}, "run_times": {"this_property": ["Our DFT code, r²SCAN single point with density of states (28 atoms, 100 k-points, 384-point k-mesh for the density of states, spin-polarised): 7.0 min on 16 vCPUs (AMD EPYC)."]}}